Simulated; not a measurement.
{"step": "CN* → C* + N*", "face": "TiSi(210)", "about": "Part of a network of reactions for the thermal atomic layer deposition of TiSi on itself. The slab was cut from the crystal at rev-vdW-DF2's lattice (a = 6.520, b = 3.632, c = 4.994 Å), and is 8.2 Å thick, with its lowest 56% of atoms held and Si outermost. In rev-vdW-DF2 it had the lowest surface energy of 38 endings of 9 low-index faces that aren't polar, each in its smallest cell, at chemical potentials midway between those of the film's equilibria with its two neighbouring solids. In rev-vdW-DF2's tests of this slab with Cl, CO and an adatom, a finer k-mesh than the energies' moved an energy of adsorption by up to 0.005 eV (0.3%), a wider cell (where the site was the same) by 0.006 eV (0.4%), and more held layers by 0.03 eV (1.6%), where the percentages are of those energies' mean size.", "method": "Plane-wave PAW DFT in our DFT code. rev-vdW-DF2 made the structures and vibrations, from starts that learned potentials proposed, and r²SCAN+rVV10, optB88-vdW and RPBE are single points on those structures. optB88-vdW is close kin to rev-vdW-DF2, so their agreement shows little, and RPBE has no dispersion, so it binds large fragments too weakly. A star marks what is adsorbed. Each fragment is alone in its cell on a clean face, where a film that grows is crowded and rough. Energies are electronic, with no zero-point energy unless they say so. The slab is Ti32Si32, with its lowest 36 atoms held, in a cell of 0.97 nm² by 22.5 Å, with a dipole correction. Its k-mesh is 2×2 shifted for structures and 3×3 shifted for energies, which are extrapolated from a Gaussian smearing of 0.2 eV. Each energy had a search for lower electronic states. rev-vdW-DF2's also tested for a magnet, and the other methods have spin only where it found one. Wavenumbers are with the slab held still, so by the reduced mass the stretch of a bond to one of its atoms is too low, by up to about half where that atom is much the lighter. Reactants and products are each at their lowest found, and apart, from runs that aren't among those timed here. Atoms count as bonded within 1.22 times the sum of their covalent radii plus 0.1 Å, and hollows of different stacking aren't told apart.", "search": "The learned potential PET-MAD began 18 scans and 40 guesses with the bonds half made, and refined the lowest, which it also tried at 24 other places. Another learned potential climbed from 32 copies of the lowest tops. DFT tried 3 of the lowest paths, and a lower one may exist. Moves between sites and conformers are taken to be faster than the step. One calculator jumped between all these structures, which is the likely cause of any warning on its trajectory's energy.", "known_errors": ["Against 15 barriers of small molecules on Ru, Rh, Ir and NiAl, derived from measurements (three are those of functionals that match molecular beams, one of them RPBE), the mean absolute error was 0.41 eV (46% of the mean size) in rev-vdW-DF2, 0.50 (55%) in r²SCAN+rVV10, 0.35 (39%) in optB88-vdW and 0.16 (18%) in RPBE. On average rev-vdW-DF2 put the 7 from the gas 0.56 eV (77%) too low, the 5 splittings on the surface 0.29 eV (31%) too low and the 3 recombinations 0.28 eV (22%) too high. In rev-vdW-DF2, 29 differences between them of over 0.2 eV (0.87 on average) were 58% off, and 86% had the right sign. So rev-vdW-DF2 missed our pass mark (0.2 eV and 25%, with differences under 50% off and 85% right in sign). RPBE met it. Trends between faces are barely tested. No measured case had a halogen, a precursor or a large ligand, or was on Mo or a silicide.", "A random 162 steps were searched again on PET-MAD alone, about three times as hard and from another seed. In rev-vdW-DF2 its top was over 0.1 eV lower (about 14% of a typical barrier) in 24, and that much higher in 11. Only 10 of the lower ones were converged saddles that lead to the products, and those were at most 0.5 eV lower.", "As a test of the program alone, VASP made r²SCAN+rVV10 single points on the same structures for 1099 steps of smaller fragments without spin. Its barriers differed from our DFT code's by a mean 0.004 eV (0.6% of their mean size), and by at most 0.03."], "outcome": "The top is a saddle that was converged on DFT's forces, with a negative curvature along its mode. DFT relaxations from its two sides gave the structures before and after it. Those could stop at 0.05 eV/Å, so either may be a shelf and no true minimum.", "top_above_the_reactants_eV": {"rev-vdW-DF2": 1.56, "r²SCAN+rVV10": 1.61, "optB88-vdW": 1.52, "RPBE": 1.56, "range": "0.09 eV, 6% of their mean size (0.09 eV without RPBE)"}, "reaction_energy_eV": {"rev-vdW-DF2": -0.12, "r²SCAN+rVV10": -0.12, "optB88-vdW": -0.26, "RPBE": 0.01, "range": "0.27 eV, 212% of their mean size (0.14 eV without RPBE)", "signs": "too near zero to tell"}, "rates": {"about": "By transition-state theory, at kT/h over the highest in free energy of the top and the two sides, with no tunnelling, diffusion or count of equivalent paths. Where two fragments meet, a constant is per site, and is to be multiplied by both coverages. The adsorbate's atoms vibrate harmonically on a rigid slab, with imaginary modes and those under 50 cm⁻¹ raised to that, which understates the entropy of what is loosely bound.", "°C": [200, 300, 400], "forward": {"rev-vdW-DF2_zero_point_change_to_the_top_eV": -0.06, "rev-vdW-DF2_prefactor_over_the_top_at_300_°C_per_s": "6.2e+12", "log10_rate_constant_per_s": {"rev-vdW-DF2": [-3.3, -0.5, 1.5], "r²SCAN+rVV10": [-3.8, -0.8, 1.2], "optB88-vdW": [-2.9, -0.1, 1.9], "RPBE": [-3.3, -0.4, 1.6], "range": [0.9, 0.7, 0.7], "range_without_RPBE": [0.9, 0.7, 0.7]}}, "backward": {"rev-vdW-DF2_zero_point_change_to_the_top_eV": -0.04, "rev-vdW-DF2_prefactor_over_the_top_at_300_°C_per_s": "8.5e+12", "log10_rate_constant_per_s": {"rev-vdW-DF2": [-4.6, -1.5, 0.6], "r²SCAN+rVV10": [-5.1, -1.9, 0.3], "optB88-vdW": [-5.6, -2.4, -0.1], "RPBE": [-3.3, -0.4, 1.6], "range": [2.3, 2.0, 1.7], "range_without_RPBE": [1.0, 0.9, 0.7]}}}, "in_rev-vdW-DF2": {"apart": {"CN*": "C to 1 Si and 2 Ti; N to 1 Si and 2 Ti", "C*": "C to 1 Si and 4 Ti", "N*": "N to 1 Si and 2 Ti"}, "along_the_path": {"before": {"eV_against_the_top_on_the_structures_mesh": -1.21, "parting_C1–N2_Å": 1.34, "bonded": "C to 1 Si and 2 Ti; N to 1 Si and 2 Ti"}, "top": {"eV_against_the_top_on_the_structures_mesh": 0.0, "parting_C1–N2_Å": 1.98, "bonded": "C to 1 Si and 2 Ti; N to 1 Si and 2 Ti"}, "after": {"eV_against_the_top_on_the_structures_mesh": -0.92, "parting_C1–N2_Å": 2.64, "bonded": "C to 2 Si and 2 Ti; N to 1 Si and 2 Ti"}}, "at_the_top": {"bonds_to_the_slab_Å": {"C1–Ti(s)": [1.96, 2.05], "C1–Si(s)": [2.03], "N2–Si(s)": [1.75], "N2–Ti(s)": [1.91, 2.25]}, "bader_charge_e": -2.59, "bader_charges_e": {"C1": -1.07, "N2": -1.52}, "work_function_eV": {"clean": 4.59, "with_it": 4.94}, "d_band_centre_of_the_bonded_atoms_when_clean_eV": 1.03, "largest_move_of_a_slab_atom_Å": 0.35, "wavenumbers_cm-1": "479i 294 451 458 565 610", "structure_Å": "C1 0.00 0.00 0.66; N2 1.80 0.82 0.78; Ti(s) 0.21 1.38 -0.71; Ti(s) -0.46 -1.71 -0.37; Si(s) 1.78 -0.79 0.09; Ti(s) 3.17 1.59 -0.29"}}, "notes_on_the_results": {"doubts": ["C* moves an atom of the slab by 1.02 Å, so it doesn't simply lie on the face as that was cut."]}, "run_times": ["a search for a fragment's poses with the learned potential PET-MAD (66 atoms): 151 s on 16 vCPUs (Intel Xeon).", "a search for a step's saddles with the learned potential PET-MAD (66 atoms): 203 s on 16 vCPUs (AMD EPYC).", "rev-vdW-DF2 search for a saddle and its ends in our DFT code, with the learned potential PET-MAD choosing the steps (66 atoms): 781 s on 16 vCPUs (Intel Xeon).", "rev-vdW-DF2 relaxation of a slab in our DFT code (64 atoms): 52 s on 16 vCPUs (Intel Xeon).", "rev-vdW-DF2 single point on a slab in our DFT code, with a search for lower electronic states, 3 runs (64 to 66 atoms): 15 to 281 s each on 16 vCPUs (AMD EPYC, Intel Xeon).", "r²SCAN+rVV10 single point on a slab in our DFT code, with a search for lower electronic states, 2 runs (64 to 66 atoms): 137 to 273 s each on 16 vCPUs (AMD EPYC, Intel Xeon).", "optB88-vdW single point on a slab in our DFT code, with a search for lower electronic states, 2 runs (64 to 66 atoms): 32 to 37 s each on 16 vCPUs (AMD EPYC, Intel Xeon).", "RPBE single point on a slab in our DFT code, with a search for lower electronic states, 2 runs (64 to 66 atoms): 22 to 58 s each on 16 vCPUs (Intel Xeon).", "searches for saddles and their ends with a learned potential, and not DFT (66 atoms): 25 s on one shared H100.", "rev-vdW-DF2 force constants of an adsorbate by finite differences in our DFT code (66 atoms): 87 s on 16 vCPUs (AMD EPYC)."]}